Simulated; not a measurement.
{"material": "amorphous Sn₃₁Zn₃₀Si₂₄Ga₁₅ oxide", "nominal_atomic_percent": {"Ga": 5.71, "O": 61.9, "Si": 9.14, "Sn": 11.81, "Zn": 11.43}, "how_its_cells_were_made": "The learned potential PET-MAD-S 1.6 cooled 6 melts of about 102 atoms (starting temperature 3300 to 4300 K) at 73 to 94 K/ps, with its pressure corrected to DFT's, to 45% of their starting temperature, and then to 300 K in a few ps. VASP, in r²SCAN+rVV10 without spin, then relaxed each glass's atoms and volume at 0 K. Springs kept the hot anions from pairing. So fast a quench leaves more disorder than a real glass has, and the composition may really crystallise or unmix.", "cell": "Number 4 of 6. One cell's values scatter about the glass's.", "atoms_in_the_cell": {"Ga": 6, "O": 64, "Si": 10, "Sn": 12, "Zn": 11}, "structure": {"method": "A learned potential's quench, last relaxed in r²SCAN+rVV10 by our DFT code.", "cubic_cell_side_angstrom": 10.772, "positions_angstrom": {"Ga": [[9.31, 1.59, 7.13], [6.76, 8.8, 4.05], [5.91, 9.61, 6.87], [0.24, 7.54, 4.08], [2.72, 10.74, 4.5], [4.4, 2.8, 5.07]], "O": [[0.87, 5.42, 0.38], [10.64, 2.23, 2.06], [6.92, 5.23, 3.02], [5.24, 4.47, 5.53], [1.03, 10.71, 9.02], [3.13, 0.71, 10.39], [4.47, 4.48, 2.77], [5.92, 7.32, 0.05], [5.22, 2.01, 1.36], [2.47, 3.2, 1.52], [5.02, 2.57, 6.98], [4.48, 8.87, 6.07], [5.01, 8.12, 3.5], [2.82, 1.41, 7.87], [3.98, 5.44, 9.46], [9.46, 0.87, 4.05], [3.94, 0.9, 5.54], [1.37, 2.63, 9.67], [7.9, 6.33, 9.05], [0.6, 7.35, 2.31], [8.05, 2.66, 2.89], [9.3, 8.89, 9.57], [2.64, 8.93, 4.26], [5.19, 0.11, 7.91], [10.31, 3.54, 4.37], [7.82, 2.16, 6.09], [2.61, 6.88, 7.72], [7.7, 2.06, 10.74], [9.33, 4.04, 10.09], [2.96, 6.89, 1.0], [2.16, 0.57, 2.84], [10.75, 9.37, 4.36], [5.85, 2.3, 4.05], [8.19, 5.01, 6.36], [6.91, 3.74, 8.8], [0.74, 6.42, 5.49], [1.96, 5.3, 2.9], [2.77, 3.11, 4.22], [7.41, 10.3, 0.04], [9.44, 7.73, 6.96], [5.74, 5.84, 7.58], [6.8, 4.43, 0.39], [6.94, 10.16, 5.37], [1.18, 0.63, 5.32], [4.43, 9.84, 1.15], [3.77, 6.53, 5.08], [0.05, 5.51, 8.24], [9.71, 10.66, 6.54], [1.83, 9.52, 0.69], [1.1, 9.11, 6.75], [7.52, 8.05, 2.52], [8.96, 6.96, 0.6], [6.77, 7.34, 5.27], [0.78, 7.65, 9.55], [2.47, 4.05, 6.78], [6.95, 10.55, 2.86], [9.89, 0.67, 10.66], [9.36, 6.67, 4.11], [3.6, 8.84, 9.61], [7.02, 8.62, 7.92], [9.57, 4.58, 2.06], [10.7, 2.7, 7.02], [8.31, 0.8, 8.51], [10.18, 9.67, 1.69]], "Si": [[1.56, 6.27, 1.66], [8.39, 0.7, 10.13], [3.93, 8.12, 4.79], [1.99, 1.19, 9.24], [7.8, 3.55, 10.17], [9.63, 3.21, 2.92], [4.24, 1.14, 7.19], [2.92, 4.01, 2.83], [3.25, 9.86, 0.03], [0.27, 10.11, 5.81]], "Sn": [[9.94, 6.0, 9.97], [0.14, 0.31, 2.86], [0.62, 7.27, 7.31], [2.77, 7.05, 9.74], [0.11, 9.64, 10.46], [5.96, 5.7, 9.67], [6.19, 3.48, 2.3], [6.73, 3.72, 6.79], [7.51, 1.1, 4.3], [3.79, 5.5, 6.85], [8.51, 6.27, 2.4], [7.64, 6.86, 7.02]], "Zn": [[1.06, 3.82, 8.13], [8.85, 9.49, 7.81], [1.09, 2.8, 5.43], [3.34, 1.52, 1.49], [0.69, 3.33, 0.59], [5.98, 0.28, 1.19], [8.32, 9.61, 1.76], [4.81, 7.89, 1.53], [7.53, 8.23, 10.13], [5.66, 5.98, 4.27], [9.88, 5.18, 5.3]]}}, "density": {"method": "The volume that VASP's r²SCAN+rVV10 gave after the learned potential's quench.", "known_error": "It was 4% from the measured density (root mean square) in 45 oxide glasses and dense films.", "g_per_cm3": 5.14}, "thermal_conductivity": {"method": "Calculated by the harmonic theory of Allen and Feldman, in r²SCAN+rVV10 without spin, by our plane-wave PAW DFT code. That relaxed the cell's atoms again at its volume, to 0.003 eV/Å, and found its force constants by perturbation theory, at 500 eV and Γ. They were interpolated to 4×4×4 wavevectors, with the long-ranged forces of the Born charges. A mode's diffusivity sums its couplings to the others by the heat flux, and we gave that sum's delta function a Gaussian's standard deviation of 1.1 meV, which is four spacings of the lower half of the modes. The modes have Bose–Einstein statistics, and the structure is frozen at every temperature. Anharmonicity, the long free paths of sound waves, any electrons' heat and a film's interfaces are left out.", "known_error": "It usually reads low, and it failed its check on films. For about 55 bulk oxide glasses at room temperature, it gave a median 0.8 of the measured value, and 0.65 to 1.1 for eight in ten. About a quarter of those were measured as diffusivities, which we multiplied by our own heat capacities. For 19 oxide and nitride films the median was 0.8 too, but that range was 0.5 to 1.6, and it predicted the changes between one laboratory's films no better than assuming none. In–Zn and In–Ga–Zn oxides read 0.45 to 0.75, and no oxide of Hf or Zr could be checked. Other temperatures are nearly unchecked, and the cold values can be much lower still, as Si₃N₄'s was at 100 K.", "at_300_k_w_per_m_k": 0.709, "along_x_y_and_z_at_300_k_w_per_m_k": [0.697, 0.735, 0.694], "by_temperature_w_per_m_k": {"100 K": 0.418, "150 K": 0.54, "200 K": 0.618, "250 K": 0.671, "300 K": 0.709, "400 K": 0.756, "500 K": 0.784, "600 K": 0.8}}, "dielectric_response": {"method": "Perturbation theory in r²SCAN+rVV10 by our DFT code, on a shifted 2×2×2 mesh, with the ions' part from the harmonic modes at Γ. One soft mode can dominate that part in a cell.", "known_error": "These weren't themselves checked against measurements. In 356 oxide cells both constants were a median 2% above those of a method in VASP, whose static constant erred by about 25% against measured oxides. That one was 1.6 to 1.8 times too high for five of nine films with much La or Zr, and only 0.4 to 0.6 of the four highest measured constants, those of Nb₂O₅, SrTa₂O₆, LaLuO₃ and a bismuth borate.", "electronic_dielectric_constant": 3.54, "static_dielectric_constant": 11.8, "mean_born_charges_e": {"Ga": 2.93, "O": -1.92, "Si": 3.28, "Sn": 3.97, "Zn": 2.23}}, "run_times": ["r²SCAN+rVV10 relaxation, perturbation theory with a field and Allen–Feldman sums in our DFT code (103 atoms): 385 s on 16 vCPUs (AMD EPYC)."]}